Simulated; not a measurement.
{"formula": "LaGdN2", "space_group": "R-3m", "property": "effective masses", "method": {"name": "r²SCAN without spin–orbit coupling or phonons, as the bare bands' conductivity masses, averaged over each edge's carriers at 300 K", "program": "The DFT code and BoltzTraP2 26.3.1", "known_error": "We have no test on magnets, whose masses depend strongly on the functional."}, "notes": ["A carrier's mass is the harmonic mean over directions.", "The distance to the next band is the least at one k-point, among the states within 0.1 eV of the edge.", "Spin–orbit coupling on its heavy atoms can change the masses markedly.", "The moments are held in their order, which a real crystal may have lost at 300 K. Another order, even of nearly the same energy, can halve or double a heavy mass.", "The remaining notes are on the crystal's structure and ground state.", "r²SCAN can choose the wrong magnetic order, or give one to a crystal that really has none."], "caution": "Some of these results are doubtful; see the notes after them.", "structure": {"cell": {"a": 3.629, "c": 17.873}, "sites": [["La", "3a", 0, 0, 0], ["Gd", "3b", 0, 0, 0.5], ["N", "6c", 0, 0, 0.2459]], "relaxed_in": "r²SCAN", "starting_structure": "a calculated one from the Materials Project"}, "values": {"electron_mass_mₑ": 0.23, "electron_masses_by_direction_mₑ": {"in the ab plane": 0.22, "along c": 0.24}, "electron_density_of_states_mass_mₑ": 0.64, "effective_density_of_conduction_states_at_300_K_per_cm3": 1.3e+19, "distance_to_the_next_conduction_band_of_its_spin_eV": 1.56, "hole_mass_mₑ": 0.5, "hole_masses_by_direction_mₑ": {"in the ab plane": 0.46, "along c": 0.63}, "hole_density_of_states_mass_mₑ": 2.4, "effective_density_of_valence_states_at_300_K_per_cm3": 9.3e+19, "distance_to_the_next_valence_band_of_its_spin_eV": 0.0}, "ground_state": {"method": "r²SCAN", "program": "dft", "energy_above_hull_meV_per_atom": 35, "magnetic_order": "antiferromagnetic", "kind_of_order_is_decided_in_this_method": false}, "notes_on_the_results": {"notes": ["The gap of these bands, 0.47 eV, is well under HSE06's, 0.91, so a light band's mass is probably too light.", "The magnetic cell is twice as large as the crystal's primitive cell. That folds the bands, so the next band can be the same one, brought from another wavevector.", "The remaining notes are on the crystal's structure and ground state.", "Learned potentials relaxed some other structures of this formula and put them higher, and DFT didn't calculate them, so one may still be lower.", "The magnetic order is undecided, since the lowest states are too close to rank with confidence.", "In r²SCAN, a gap as narrow as this crystal's is often half the real one, or less."]}, "run_times": {"this_property": ["r²SCAN single point with band energies (8 atoms, 338 k-points, bands at 49 k-points, spin-polarised): 39 s on 4 vCPUs (Intel Xeon).", "r²SCAN single point with band energies, 5 runs (8 atoms, 338 k-points, spin-polarised): from 24 s (bands at 229 k-points) to 42 s (bands at 320 k-points) on 16 vCPUs (Intel Xeon), summing to 2.5 min.", "BoltzTraP2, band interpolation and Boltzmann transport (8 atoms, 10 bands, 773 irreducible k-points): 35 s on 4 vCPUs (AMD EPYC).", "Together these used 45 vCPU-minutes."]}}